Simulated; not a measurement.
{"formula": "C10H12MoO2S4", "space_group": "P-1", "property": "orbital make-up of the electronic states", "method": {"name": "r²SCAN+rVV10, with Löwdin's projections of the states", "program": "our DFT code", "known_error": "In our tests on 61 crystals, our DFT code and VASP agreed within 0.05 eV on a centre and 1 point on a share nine times in ten, but another choice of orbitals often changes a share by 10 to 60% of itself, and typically moves a centre by 0.1 eV, or by 0.3 for an early metal's d and 0.7 for a metal's p."}, "notes": ["Our DFT code projects the states on free atoms' orbitals, made orthogonal by Löwdin's method, and our own script averages over energy, so counts and shares are approximate.", "A shell's centre is the mean energy of the middle 80% of its filled states, over all its element's atoms, and its marks are the means around their 10% and 90% points. Its count includes its share of the bonds, so a formally empty shell has one too.", "What a shell has below the lowest energy that is counted, as in the 2s bands of N, O and F, is left out, so its count can be short.", "Energies are from the valence-band top, and states are counted down to −12 eV. A shell may have gaps between its marks, so its centre is a mean and needn't be a level. Weight in a distant band can pull a mark far out, and the centre too.", "The shares of the highest filled and the lowest empty state are means over any states that are degenerate with them. Those within 0.3 eV can differ, since a flatter band nearby can outweigh that state.", "The rest of the states lies in shells that aren't named, such as most elements' outer s, or in no orbital, as between the atoms. Most metals' empty p shells aren't projected on, so their neighbours' counts and shares take in part of that weight."], "caution": "The crystal's structure or ground state is in some doubt; see the notes after the results.", "structure": {"cell": {"a": 7.011, "b": 7.337, "c": 13.635, "alpha": 93.23, "beta": 92.26, "gamma": 95.06}, "sites": [["Mo", "2i", 0.226, 0.2789, 0.2365], ["H", "2i", 0.0724, 0.7804, 0.4841], ["H", "2i", 0.146, 0.6344, 0.1104], ["H", "2i", 0.2225, 0.1246, 0.8505], ["H", "2i", 0.1462, 0.8751, 0.1146], ["H", "2i", 0.1718, 0.3547, 0.8418], ["H", "2i", 0.2349, 0.3197, 0.583], ["H", "2i", 0.2829, 0.914, 0.4546], ["H", "2i", 0.2968, 0.7643, 0.0333], ["H", "2i", 0.2906, 0.7648, 0.5514], ["H", "2i", 0.3801, 0.2726, 0.4826], ["H", "2i", 0.3751, 0.1316, 0.5836], ["H", "2i", 0.4036, 0.3039, 0.8808], ["C", "2i", -0.0015, 0.7396, 0.9877], ["C", "2i", 0.0433, 0.1032, 0.2995], ["C", "2i", 0.1567, 0.7536, 0.0654], ["C", "2i", 0.191, 0.2663, 0.9891], ["C", "2i", 0.2512, 0.2631, 0.885], ["C", "2i", 0.2267, 0.7803, 0.4781], ["C", "2i", 0.2774, 0.6305, 0.4074], ["C", "2i", 0.3717, 0.2726, 0.5626], ["C", "2i", 0.3979, 0.0801, 0.2514], ["C", "2i", 0.4648, 0.6081, 0.3876], ["O", "2i", 0.0585, 1.0028, 0.665], ["O", "2i", 0.4933, 0.9621, 0.2605], ["S", "2i", 0.0586, 0.7343, 0.8672], ["S", "2i", 0.0953, 0.4851, 0.3519], ["S", "2i", 0.3663, 0.2685, 0.0801], ["S", "2i", 0.4832, 0.5587, 0.6973]], "relaxed_in": "r²SCAN+rVV10", "starting_structure": "a measured one from the Crystallography Open Database"}, "values": {"filled_shells": {"Mo 4d": {"electrons_per_atom": 5.0, "centre_eV": -2.79, "lower_mark_eV": -7.2, "upper_mark_eV": -0.5}, "H 1s": {"electrons_per_atom": 0.6, "centre_eV": -5.2, "lower_mark_eV": -8.4, "upper_mark_eV": -3.1}, "C 2p": {"electrons_per_atom": 2.7, "centre_eV": -5.3, "lower_mark_eV": -8.2, "upper_mark_eV": -2.1}, "O 2p": {"electrons_per_atom": 4.4, "centre_eV": -6.72, "lower_mark_eV": -9.5, "upper_mark_eV": -3.8}, "S 3p": {"electrons_per_atom": 4.1, "centre_eV": -2.85, "lower_mark_eV": -6.7, "upper_mark_eV": -1.1}}, "shares_within_0.3_eV_of_the_valence_band_top_percent": {"C 2p": 43, "S 3p": 27, "Mo 4d": 20, "H 1s": 4, "O 2p": 1, "the rest": 5}, "shares_within_0.3_eV_of_the_conduction_band_bottom_percent": {"S 3p": 49, "C 2p": 26, "Mo 4d": 16, "O 2p": 4, "H 1s": 2, "the rest": 3}, "shares_of_the_highest_filled_state_percent": {"C 2p": 44, "S 3p": 27, "Mo 4d": 20, "H 1s": 4, "O 2p": 1, "the rest": 5}, "shares_of_the_lowest_empty_state_percent": {"S 3p": 48, "C 2p": 24, "Mo 4d": 19, "O 2p": 4, "H 1s": 2, "the rest": 3}}, "ground_state": {"method": "r²SCAN+rVV10", "program": "our DFT code", "energy_above_hull_meV_per_atom": 196, "magnetic_order": "none"}, "notes_on_the_results": {"notes": ["The remaining notes are on the crystal's structure and ground state.", "Its volume ends 6% smaller than in the measured structure from which it began. The calculation leaves out thermal and zero-point expansion.", "In our tests on crystals of molecules, so narrow a gap in r²SCAN+rVV10 was typically 25 to 40% narrower than HSE06's."]}, "run_times": {"this_property": ["Our DFT code, r²SCAN+rVV10 single point with density of states (58 atoms, 48 k-points, 256-point k-mesh for the density of states): 1.9 min on 16 vCPUs (AMD EPYC)."]}}